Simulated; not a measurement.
{"formula": "HgAuBr4", "space_group": "C2/c", "property": "refractive index and optical absorption", "method": {"name": "r²SCAN+rVV10 by independent particles, moved to HSE06's gap, without excitons, local fields, phonons or spin–orbit coupling", "program": "dft", "known_error": "We have no test on magnets, and in our tests on 54 other crystals with direct gaps over 1.2 eV, it missed the refractive index measured below the gap by 3% on average."}, "notes": ["Spin–orbit coupling, which is left out, may change the gap and this spectrum.", "The onsets share the error of HSE06's gap. We have no test on such magnets, and in our tests on 44 magnetic insulators of 3d metals HSE06 missed the measured gap by 0.7 eV on average.", "The remaining notes are on the crystal's structure and ground state.", "Without a U, the gap in r²SCAN+rVV10 of a compound with moments on an open d shell can be several times too narrow.", "r²SCAN+rVV10 can choose the wrong magnetic order, or give one to a crystal that really has none."], "caution": "The crystal's structure or ground state is in some doubt; see the notes after the results.", "structure": {"cell": {"a": 7.717, "b": 14.612, "c": 7.426, "beta": 121.42}, "sites": [["Hg", "4e", 0, 0.0767, 0.25], ["Au", "4e", 0, 0.5683, 0.25], ["Br", "8f", 0.2332, 0.307, 0.7512], ["Br", "8f", 0.2511, 0.0571, 0.7279]], "relaxed_in": "r²SCAN+rVV10", "starting_structure": "a calculated one from the Alexandria database"}, "values": {"refractive_index_at_long_wavelengths": 2.45, "electronic_permittivity": 6.0, "refractive_index_at_589_nm": 2.28, "refractive_index_at_589_nm_by_polarisation": {"at 5° from c": 2.09, "nearly perpendicular to the bc plane": 2.15, "at 10° from b": 2.56}, "birefringence_at_long_wavelengths": 0.76, "birefringence_at_589_nm": 0.471, "abbe_number": null, "onset_of_direct_absorption_at_1_per_μm_eV": 1.45, "onset_above_band_gap_eV": 0.17, "onset_of_direct_absorption_at_10_per_μm_eV": 1.45, "direct_absorption_at_589_nm_per_μm": 0, "efficiency_of_an_ideal_solar_cell_0.5_μm_thick_by_direct_absorption_percent": 14.9}, "ground_state": {"method": "r²SCAN+rVV10", "program": "dft", "energy_above_hull_meV_per_atom": 42, "magnetic_order": "antiferromagnetic"}, "notes_on_the_results": {"notes": ["Every transition is moved up by 0.78 eV, which makes the least direct gap 1.45 eV, as in HSE06. The band gap in HSE06 is 1.28 eV, and without phonons nothing is absorbed between the two.", "The transition across r²SCAN+rVV10's least direct gap is weak: its Kane energy 2|p|²/m is 0.13 eV, as a mean over polarisations. Several states lie at each end, and the Kane energy is summed over those at one end. The first transition at that point whose mean Kane energy is 1 eV or more lies 2.62 eV higher. But absorption is strong just above that gap, so the transition across the least direct gap doesn't describe the edge.", "Up to 8 eV, the mean ε₂, smoothed by 0.1 eV, has peaks of 1.6 at 2.5 eV, 5.3 at 4.8 eV and 5.7 at 7.1 eV.", "The mean index rises by 0.2768 from 656 to 486 nm, for an Abbe number of 4.6, which doesn't count, since the crystal absorbs at or near those wavelengths.", "Sunlight (AM1.5G) offers 36.3 mA/cm² above the band gap of 1.28 eV, of which a film 500 nm thick on a mirror, with no reflection at its front, absorbs 16.7 by direct transitions. With only the radiative loss of a perfect absorber with that gap, a film's efficiency would be 14.9%. That is as uncertain as the absorption near the edge.", "The shift exceeds the gap that it corrects, so the strength of the absorption near the edge is uncertain. Where that absorption is strong, the index is uncertain too, even at long wavelengths. In a magnet one shift for all transitions is crude, and those within an ion's own shell, which colour many such crystals, are missing. Its magnetic order, with its orbitals, has less symmetry than the given structure, and so adds to any difference between polarisations. Domains, or warmth, would average that part out. Local fields would lower the index and the absorption most for light polarised perpendicular to its layers. In our tests on four layered semiconductors, that index less the one within the layers was 0.2 to 0.6 too high, so a large birefringence may be half the real one, and a small one many times too small or of the wrong sign. If p, d or f levels of Hg and Au form a band edge, spin–orbit coupling mixes them, which can brighten a weak or forbidden transition, though not one that parity forbids.", "The remaining notes are on the crystal's structure and ground state.", "In its magnetic order, a distortion strains the crystal by up to 0.8% and shifts atoms by up to 0.03 Å, which is averaged out in the structure that is given."]}, "run_times": {"this_property": ["HSE06 single point with band energies (24 atoms, 12 k-points, bands at 11 k-points, spin-polarised): 83 s on 32 vCPUs (Intel Xeon).", "r²SCAN+rVV10 single point with independent-particle optics (24 atoms, 64 k-points, 32-point k-mesh for the optics, 259 bands, k·p interpolation between the k-points, spin-polarised): 71 s on 16 vCPUs (AMD EPYC).", "r²SCAN+rVV10 single point with independent-particle optics (24 atoms, 64 k-points, 1 k-point for the optics, 38 empty bands, spin-polarised): 2.7 min on 16 vCPUs (Intel Xeon).", "Together these used 1.8 vCPU-hours."]}}